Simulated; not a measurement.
{"formula": "Ba2ZrSnO6", "space_group": "Fm-3m", "property": "phonon spectrum", "method": {"name": "harmonic phonons by finite displacements in r²SCAN", "program": "The DFT code for the forces and phonopy 4.13 for the interpolation, with our own scripts for the force constants and sums", "known_error": "In our tests of r²SCAN on insulators without moments, the highest optical frequency at Γ, without any longitudinal shift, was typically 1.3% from the measured one (91 crystals) and the entropy at 298 K 1.2% (62), with nine in ten within about 6 and 4%, but one soft polar mode was 30% too low."}, "notes": ["The force constants are from frozen waves at 8 distinct wavevectors, on a superlattice that is at least 23 Å across.", "The LO–TO splitting is from Born charges and ε∞ found by perturbation theory with r²SCAN.", "The sums over the modes are given whether or not the crystal survives to each temperature, and leave out anharmonicity and thermal expansion.", "An instability between the calculated wavevectors could be missed, as could a weak one to a uniform strain.", "The Debye temperature is that of a Debye spectrum with the same mean frequency, and can lie far from the usual one, which rests on the sound waves.", "The dispersion's lines are in the reciprocal axes of the conventional cell, and run from Γ up to the wave that doubles the primitive cell. At ζ = 0 the longitudinal modes have their shift for that direction.", "The values leave out spin–orbit coupling.", "The remaining notes are on the crystal's structure and ground state.", "The gap in r²SCAN is typically 20 to 30% too narrow, by our tests."], "values": {"has_imaginary_modes": false, "highest_frequency_cm-1": 776, "optical_frequencies_at_gamma_cm-1": [82, 82, 82, 110, 110, 110, 123, 123, 123, 238, 238, 238, 252, 252, 252, 288, 288, 288, 371, 371, 371, 527, 527, 572, 572, 572, 776], "frequencies_at_zone_boundary_cm-1": {"L": [87, 87, 92, 92, 94, 105, 162, 162, 163, 163, 175, 190, 208, 226, 260, 260, 261, 261, 328, 328, 329, 329, 414, 417, 489, 489, 592, 592, 730, 762], "X": [88, 90, 90, 93, 93, 117, 128, 128, 139, 159, 221, 224, 224, 261, 261, 271, 273, 273, 290, 290, 346, 346, 415, 439, 532, 561, 566, 566, 701, 752]}, "dispersion_cm-1": {"(ζ, 0, 0)": {"ζ = 0": [0, 0, 0, 82, 82, 82, 110, 110, 110, 123, 123, 145, 238, 238, 238, 252, 252, 288, 288, 288, 371, 371, 371, 414, 527, 527, 572, 572, 703, 776], "ζ = 1/2": [65, 65, 99, 101, 102, 102, 108, 126, 126, 161, 161, 184, 232, 251, 251, 256, 260, 260, 292, 292, 360, 360, 394, 422, 530, 539, 569, 569, 703, 768], "ζ = 1": [88, 90, 90, 93, 93, 117, 128, 128, 139, 159, 221, 224, 224, 261, 261, 271, 273, 273, 290, 290, 346, 346, 415, 439, 532, 561, 566, 566, 701, 752]}, "(ζ, ζ, 0)": {"ζ = 0": [0, 0, 0, 82, 82, 82, 110, 110, 110, 123, 123, 145, 238, 238, 238, 252, 252, 288, 288, 288, 371, 371, 371, 414, 527, 527, 572, 572, 703, 776], "ζ = 1/2": [79, 80, 91, 99, 100, 112, 137, 161, 162, 165, 171, 187, 215, 231, 256, 265, 267, 292, 298, 299, 340, 347, 411, 423, 489, 538, 566, 592, 721, 760], "ζ = 1": [88, 90, 90, 93, 93, 117, 128, 128, 139, 159, 221, 224, 224, 261, 261, 271, 273, 273, 290, 290, 346, 346, 415, 439, 532, 561, 566, 566, 701, 752]}, "(ζ, ζ, ζ)": {"ζ = 0": [0, 0, 0, 82, 82, 82, 110, 110, 110, 123, 123, 145, 238, 238, 238, 252, 252, 288, 288, 288, 371, 371, 371, 414, 527, 527, 572, 572, 703, 776], "ζ = 1/4": [59, 59, 99, 100, 104, 104, 122, 133, 133, 138, 138, 147, 224, 250, 250, 271, 274, 274, 279, 279, 362, 362, 389, 420, 507, 507, 585, 585, 715, 771], "ζ = 1/2": [87, 87, 92, 92, 94, 105, 162, 162, 163, 163, 175, 190, 208, 226, 260, 260, 261, 261, 328, 328, 329, 329, 414, 417, 489, 489, 592, 592, 730, 762]}}, "density_of_states": {"bin_width_cm-1": 40, "percent_of_modes": [0, 2, 18, 9, 8, 7, 12, 9, 6, 1, 6, 0, 4, 3, 7, 0, 0, 2, 3, 1]}, "mean_frequency_cm-1": 295, "mean_frequency_by_element_cm-1": {"Ba": 103, "Zr": 237, "Sn": 221, "O": 380}, "debye_temperature_of_the_mean_frequency_K": 565, "widest_gap_cm-1": 109, "branch_groups": [{"branches": 24, "range_cm-1": [0, 439], "kinetic_energy_percent": {"O": 51, "Ba": 25, "Sn": 12, "Zr": 12}}, {"branches": 4, "range_cm-1": [489, 592], "kinetic_energy_percent": {"O": 98}}, {"branches": 1, "range_cm-1": [701, 730], "kinetic_energy_percent": {"O": 95}}, {"branches": 1, "range_cm-1": [747, 776], "kinetic_energy_percent": {"O": 98}}], "zero_point_energy_meV_per_atom": 54.8, "vibrational_free_energy_meV_per_atom": {"50 K": 55, "100 K": 52, "200 K": 40, "298 K": 20, "600 K": -82, "1000 K": -273}, "vibrational_entropy_J_per_K_mol_atoms": {"50 K": 1.8, "100 K": 6.7, "200 K": 16.3, "298 K": 23.9, "600 K": 39.5, "1000 K": 51.8}, "isochoric_heat_capacity_J_per_K_mol_atoms": {"50 K": 4.2, "100 K": 10.3, "200 K": 17.3, "298 K": 20.5, "600 K": 23.6, "1000 K": 24.4}, "isochoric_specific_heat_at_298_K_J_per_g_K": 0.354, "mean_on_site_force_constant_N_per_m": {"Ba": 101, "Zr": 358, "Sn": 415, "O": 168}, "rms_displacement_along_one_axis_at_298_K_Å": {"Ba": 0.078, "Zr": 0.054, "Sn": 0.05, "O": 0.088}, "rms_displacement_along_one_axis_at_0_K_Å": {"Ba": 0.036, "Zr": 0.031, "Sn": 0.028, "O": 0.06}}, "structure": {"cell": {"a": 8.332}, "sites": [["Ba", "8c", 0.25, 0.25, 0.25], ["Zr", "4a", 0, 0, 0], ["Sn", "4b", 0.5, 0.5, 0.5], ["O", "24e", 0.2514, 0, 0]], "relaxed_in": "r²SCAN", "starting_structure": "a calculated one from the Materials Project"}, "ground_state": {"method": "r²SCAN", "program": "dft", "energy_above_hull_meV_per_atom": 0, "magnetic_order": "none"}, "notes_on_the_results": {"notes": ["The optical frequencies at Γ are without the shift of the longitudinal modes, which takes none above the highest.", "The zone's boundary is listed only where a wave doubles the cell. The softest mode there has 90% of its kinetic energy on Ba, and moves the atoms mostly across the wavevector. Ba moves furthest."]}, "run_times": {"this_property": ["r²SCAN single point, 13 runs: from 7 s (10 atoms, 4×4×4 k-mesh) to 22 s (20 atoms, 32 k-points) on 4 vCPUs (AMD EPYC), summing to 3.5 min.", "r²SCAN single point, 25 runs (40 atoms, 16 k-points): 9 to 15 s each on 16 vCPUs (AMD EPYC), summing to 5.2 min.", "r²SCAN DFPT permittivity and Born charges with their ground state (10 atoms, 4×4×4 k-mesh, further k-points of its own for the field's response): 12 s on 4 vCPUs (AMD EPYC).", "phonopy, phonon spectrum and thermal properties from given force constants (10 atoms): 2 s on 4 vCPUs (AMD EPYC).", "phonopy, phonon density of states from given force constants (10 atoms): 4 s on 4 vCPUs (AMD EPYC).", "phonopy, phonon dispersion from given force constants (10 atoms): 1 s on 4 vCPUs (AMD EPYC).", "Together these used 99 vCPU-minutes."]}}